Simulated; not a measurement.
{"material": "amorphous TiO₂", "defect": "H in place of O", "method": "These results are calculated by density functional theory, in the hybrid HSE06 unless a key names another functional. The film is modelled by 6 periodic cells, with no surface, which were chosen from 8 for a low energy and a wide gap. First the learned potential PET-MAD-S 1.6 quenched them from the melt at about 50 K/ps, with springs to keep hot anions from pairing. r²SCAN then aged each by keeping whichever of over 100 local disturbances lowered it, and r²SCAN+rVV10 relaxed it to zero stress. Plain r²SCAN then relaxed its atoms once more. Each site is a random O atom of a cell. The film only relaxes about the defect, and isn't melted or annealed with it, so an impurity that was there during growth may be bonded otherwise. Our plane-wave PAW DFT code relaxed each charge at fixed volume and spin, first in r²SCAN (500 eV) from distorted starts and from the neighbouring charges' structures, and then in HSE06 (450 eV) from the best of those, at Γ. Spin–orbit coupling and zero-point motion are left out. Charged cells have Kumagai and Oba's correction, and vertical levels that of Gake et al., both in our own code, with the film's dielectric constants from perturbation theory in r²SCAN, at Γ in one to three of its cells.", "known_error": "In our tests, mostly on vacancies, H and main-group guests in oxides and nitrides, a site's thermodynamic level in HSE06 moved by 0.05 eV in VASP at the same structures (root mean square), by 0.2 in a cell four times as large, and by 0.2 with 60% more starts, which moved a mean of six sites by 0.1. Most hardly moved, and a few by 1 eV or more. Those starts moved HSE06's vertical levels by 0.4 eV, and formation energies in both HSE06 and r²SCAN by 0.2, apart from two sites in Si₃N₄. Where we compared them, HSE06's gaps of such cells lay from about 1.5 eV under measured ones (SiO₂ and AlN) to about 1 over (Nb₂O₅), so whether a level near an edge is in a real film's gap isn't settled.", "check_against_measurements": "In HSE06, eleven vertical levels in amorphous oxides were 0.9 eV from measured absorption, photoemission and detrapping energies (root mean square), which misses our bar of 0.6, though an absorption also has the attraction that these leave out. The error in a change was 1.2 eV, against 2.1 for predicting none. HSE06's thermodynamic levels in two silicate glasses failed against redox potentials in melts: under 80% of pairs were in order, and changes were worse than predicting none. A melt compensates each charge and these cells don't, and the errors follow the defect's charge, by about 1 eV for each unit.", "definitions": "A level is the Fermi level at which two relaxed charges are equal in energy, whatever barrier lies between them. A vertical level keeps the atoms of its first charge, and has no attraction between electron and hole. Each method's edges are its own highest filled and lowest empty levels of the same cell with nothing added. They can be tail states, and they and the film's own traps can lie on the miscoordinated atoms that a fast quench leaves. U is the level at which a charge gains an electron less that at which it loses one. It is given only at sites where every carrier is on or beside the defect, so its mean needn't be the difference of the mean levels. A carrier counts as spread if under about half of it lies in a sphere of 15 atoms' volume. So small a cell can't hold a shallow, hydrogen-like state. A state with no unpaired electron is spin-restricted. Each method has its own state of each charge, which is the lowest that it found, except that one with a spread carrier has to be 0.7 eV lower to count, and one with a carrier trapped elsewhere 0.5 eV. Charges that weren't tried can be lower, as the film itself can trap further carriers. A bond is any contact within 0.45 Å of the covalent radii's sum that no third atom bridges at over 80°. Formation energies have the Fermi level at the method's own valence edge, and exchange atoms with H₂ molecules and O₂ molecules. They leave out what the glass itself gained, where undoing the defect shows a gain. An atom's spin or share is that in its Voronoi cell.", "charges_tried": ["+1", "0", "−1"], "site": "3 of 6", "place_angstrom": [9.84, 6.08, 9.46], "bonds_of_the_O_that_was_there_in_r2scan": "Ti at 1.86, Ti at 1.94, Ti at 2.24 Å", "the_host_cells_atoms_by_number_of_bonds_in_r2scan": {"O": {"2": 15, "3": 51, "4": 6}, "Ti": {"5": 11, "6": 23, "7": 2}}, "structure_before_relaxing_made_from_the_r2scan_host": {"lattice_angstrom": [[10.487, 0.106, 0.014], [0.114, 10.981, 0.241], [0.017, 0.239, 10.713]], "positions_angstrom": {"O1": [6.76, 10.45, 10.22], "O2": [5.53, 4.83, 2.28], "O3": [4.77, 5.55, 10.15], "O4": [4.25, 8.07, 8.54], "O5": [6.57, 1.28, 1.33], "O6": [2.35, 3.66, 6.35], "O7": [2.44, 10.53, 4.53], "O8": [7.01, 5.62, 9.1], "O9": [0.89, 9.74, 0.11], "O10": [2.96, 9.18, 2.09], "O11": [5.14, 6.14, 7.32], "O12": [2.54, 11.28, 7.85], "O13": [1.26, 11.02, 2.43], "O14": [10.51, 5.24, 1.99], "O15": [5.25, 8.4, 5.93], "O16": [8.03, 5.24, 6.68], "O17": [10.33, 3.77, 10.89], "O18": [1.51, 1.32, -0.18], "O19": [10.34, 4.93, 7.31], "O20": [3.52, 6.74, 1.22], "O21": [10.3, 7.32, 6.8], "O22": [0.78, 2.41, 7.95], "O23": [7.03, 9.34, 4.1], "O24": [3.74, 6.77, 4.85], "O25": [6.07, 3.58, 7.82], "O26": [4.7, 3.18, 0.64], "O27": [0.74, 2.7, 3.22], "O28": [2.83, 9.12, 6.83], "O29": [0.33, 7.08, 0.6], "O30": [8.21, 10.33, 1.95], "O31": [8.21, 3.77, 2.57], "O32": [4.35, 1.87, 6.59], "O33": [9.52, 1.55, 1.7], "O34": [2.28, 6.34, 6.64], "O35": [9.49, 0.78, 10.05], "O36": [1.32, 7.17, 3.48], "O37": [3.7, 0.89, 0.93], "O38": [1.83, 5.41, 9.43], "O39": [3.73, 10.24, 10.18], "O40": [3.15, 4.97, 3.31], "O41": [10.23, 10.97, 6.58], "O42": [1.46, 1.49, 5.5], "O43": [0.58, 9.13, 5.17], "O44": [6.75, 1.93, 5.93], "O45": [3.51, 2.12, 3.72], "O46": [2.32, 4.02, 0.86], "O47": [6.95, 8.31, 8.52], "O48": [8.75, 9.08, 10.48], "O49": [0.47, 4.95, 4.96], "O50": [6.54, 6.06, 4.81], "O51": [5.69, 9.83, 1.75], "O52": [7.14, 3.56, 0.11], "O53": [5.52, 7.39, 3.0], "O54": [8.14, 7.61, 2.1], "O55": [1.34, 7.93, 8.83], "O56": [5.59, 1.83, 9.49], "O57": [9.43, 2.62, 5.8], "O58": [5.1, 4.12, 5.14], "O59": [5.49, 11.17, 4.68], "O60": [5.88, 7.73, 0.26], "O61": [5.42, 10.62, 7.65], "O62": [3.34, 3.02, 9.01], "O63": [6.24, 2.22, 3.41], "O64": [7.73, 0.83, 7.91], "O65": [9.6, 9.26, 8.29], "O66": [8.37, 7.79, 5.57], "O67": [8.86, 3.25, 8.81], "O68": [8.22, 0.63, 4.18], "O69": [10.38, 9.05, 2.5], "O70": [9.11, 6.4, 3.88], "O71": [7.87, 10.01, 6.6], "Ti72": [10.1, 7.09, 2.41], "Ti73": [6.88, 0.27, 3.06], "Ti74": [0.61, 5.41, 10.81], "Ti75": [2.98, 2.71, 10.76], "Ti76": [8.49, 1.1, 5.98], "Ti77": [5.48, 0.38, 0.22], "Ti78": [4.95, 5.67, 3.89], "Ti79": [7.42, 7.51, 3.91], "Ti80": [9.43, 6.11, 5.74], "Ti81": [3.8, 7.49, 6.71], "Ti82": [4.58, 8.16, 1.65], "Ti83": [1.9, 1.37, 3.67], "Ti84": [1.07, 6.27, 8.04], "Ti85": [3.83, 9.94, 8.34], "Ti86": [7.85, 9.9, 8.75], "Ti87": [0.51, 3.39, 6.18], "Ti88": [2.47, 10.56, 0.81], "Ti89": [1.44, 9.22, 3.44], "Ti90": [6.04, 1.59, 7.64], "Ti91": [1.59, 10.61, 6.23], "Ti92": [5.01, 2.14, 4.78], "Ti93": [0.11, 8.61, 9.93], "Ti94": [6.15, 4.94, 6.49], "Ti95": [5.8, 7.1, 9.22], "Ti96": [2.7, 2.28, 7.46], "Ti97": [3.92, 4.97, 1.14], "Ti98": [9.79, -0.08, 1.13], "Ti99": [6.17, 9.84, 5.77], "Ti100": [9.58, 9.05, 6.4], "Ti101": [9.91, 3.35, 2.09], "Ti102": [5.78, 3.96, 9.72], "Ti103": [6.61, 3.27, 1.87], "Ti104": [2.11, 5.84, 4.5], "Ti105": [8.69, 4.97, 8.52], "Ti106": [7.34, 8.94, 0.95], "Ti107": [10.29, 2.3, 9.58], "H108": [9.84, 6.08, 9.46]}}, "gap_in_hse06_ev": 4.27, "gap_in_r2scan_ev": 3.01, "levels": [{"charges": "+1/0", "above_valence_edge_in_hse06_ev": 3.79, "below_conduction_edge_in_hse06_ev": 0.48, "above_valence_edge_in_r2scan_ev": 2.86, "notes_on_hse06": ["Here the spin changes on the atoms beside the H, and hardly on the H itself."]}, {"charges": "0/−1", "above_valence_edge_in_hse06_ev": 3.47, "below_conduction_edge_in_hse06_ev": 0.8, "above_valence_edge_in_r2scan_ev": 2.94, "notes_on_hse06": ["Here a carrier lies mainly on the film's atoms beyond the defect's first neighbours at charge −1, in a trap that the film has anyway or that the defect made."]}, {"charges": "+1/−1", "above_valence_edge_in_hse06_ev": 3.63, "below_conduction_edge_in_hse06_ev": 0.64, "above_valence_edge_in_r2scan_ev": 2.9, "notes_on_hse06": ["Here a carrier lies mainly on the film's atoms beyond the defect's first neighbours at charge −1, in a trap that the film has anyway or that the defect made."]}], "vertical_levels": [{"from_charge": "0", "to_charge": "+1", "above_valence_edge_in_hse06_ev": 2.57, "below_conduction_edge_in_hse06_ev": 1.7}], "states_in_hse06": [{"charge": "+1", "unpaired_electrons": 0, "lowest_of_the_charges_tried_at_fermi_levels": "below 3.63 eV", "formation_energy_in_hse06_ev": 0.53, "formation_energy_in_r2scan_ev": 1.63, "correction_included_in_hse06_ev": -0.04, "bonds_of_the_added_H": "Ti at 1.85, Ti at 1.87 Å", "other_minima": [{"uncorrected_energy_over_this_in_hse06_ev": 0.15, "unpaired_electrons": 0}], "unpaired_electrons_tried_in_either_method": [0], "starts": {"HSE06": 3, "r²SCAN": 8}, "largest_force_ev_per_angstrom": 0.019, "relaxed_positions_of_atoms_that_moved_over_0.15_angstrom": {"O6": [2.01, 3.55, 6.38], "O7": [2.57, 10.43, 4.47], "O12": [2.58, 11.22, 7.68], "O17": [10.33, 3.67, 11.03], "O18": [1.51, 1.3, -0.01], "O19": [10.14, 5.41, 7.58], "O20": [3.56, 6.68, 1.4], "O21": [10.57, 7.47, 6.53], "O22": [0.8, 2.05, 8.22], "O24": [3.71, 6.94, 4.75], "O27": [0.73, 2.72, 3.45], "O29": [0.11, 6.96, 0.47], "O33": [9.55, 1.51, 1.91], "O34": [2.46, 6.22, 6.63], "O35": [9.45, 0.75, 10.21], "O38": [1.53, 5.38, 9.4], "O39": [3.63, 10.22, 10.06], "O40": [3.05, 4.92, 3.59], "O42": [1.47, 1.35, 5.35], "O43": [0.53, 9.27, 5.02], "O66": [8.32, 7.77, 5.73], "Ti83": [2.01, 1.19, 3.57], "Ti84": [1.16, 6.35, 7.9], "Ti87": [0.57, 3.16, 5.3], "Ti91": [1.63, 10.5, 6.12], "Ti96": [2.48, 2.22, 7.48], "Ti97": [3.96, 4.98, 0.98], "H108": [9.52, 5.65, 9.91]}}, {"charge": "0", "unpaired_electrons": 1, "carriers": "on or beside the defect", "formation_energy_in_hse06_ev": 4.32, "formation_energy_in_r2scan_ev": 4.49, "bonds_of_the_added_H": "Ti at 1.83, Ti at 2.08, Ti at 2.33 Å", "atoms_with_most_spin": [{"atom": "Ti74", "spin": 0.84, "from_the_added_atom_angstrom": 2.1, "bonds": "O at 1.88, O at 2.01, O at 2.02, O at 2.04, H at 2.08, O at 2.17 Å"}], "other_minima": [{"uncorrected_energy_over_this_in_hse06_ev": -0.22, "unpaired_electrons": 1, "carriers": "some trapped elsewhere in the film"}, {"uncorrected_energy_over_this_in_hse06_ev": -0.07, "unpaired_electrons": 1, "carriers": "some trapped elsewhere in the film"}, {"uncorrected_energy_over_this_in_hse06_ev": 0.28, "unpaired_electrons": 1}], "unpaired_electrons_tried_in_either_method": [1], "starts": {"HSE06": 4, "r²SCAN": 16}, "largest_force_ev_per_angstrom": 0.015, "relaxed_positions_of_atoms_that_moved_over_0.15_angstrom": {"O6": [2.06, 3.58, 6.36], "O17": [10.32, 3.68, 11.05], "O18": [1.53, 1.29, -0.01], "O19": [10.21, 5.02, 7.28], "O22": [0.8, 2.1, 8.22], "O27": [0.72, 2.74, 3.52], "O28": [2.73, 9.02, 6.89], "O29": [-0.01, 7.01, 0.56], "O33": [9.58, 1.52, 1.99], "O35": [9.47, 0.8, 10.26], "O38": [1.58, 5.04, 9.25], "O40": [3.09, 4.95, 3.5], "O55": [1.21, 7.67, 8.97], "O62": [3.3, 2.83, 8.99], "Ti83": [1.96, 1.22, 3.64], "Ti84": [1.06, 6.1, 7.94], "Ti87": [0.55, 3.21, 5.39], "Ti96": [2.47, 2.21, 7.47], "Ti97": [3.99, 4.97, 0.99], "Ti105": [8.68, 4.87, 8.4], "H108": [9.75, 5.95, 9.42]}}, {"charge": "−1", "unpaired_electrons": 2, "carriers": "some trapped elsewhere in the film", "lowest_of_the_charges_tried_at_fermi_levels": "above 3.63 eV", "formation_energy_in_hse06_ev": 7.79, "formation_energy_in_r2scan_ev": 7.43, "correction_included_in_hse06_ev": 0.12, "bonds_of_the_added_H": "Ti at 1.82, Ti at 1.89 Å", "atoms_with_most_spin": [{"atom": "Ti78", "spin": 0.76, "from_the_added_atom_angstrom": 6.6, "bonds": "O at 1.95, O at 2.00, O at 2.01, O at 2.02, O at 2.06, O at 2.16 Å"}, {"atom": "Ti91", "spin": 0.64, "from_the_added_atom_angstrom": 6.8, "bonds": "O at 1.98, O at 2.00, O at 2.00, O at 2.00, O at 2.02, O at 2.04 Å"}, {"atom": "Ti100", "spin": 0.19, "from_the_added_atom_angstrom": 5.1, "bonds": "O at 1.93, O at 1.94, O at 1.95, O at 1.95, O at 1.98, O at 2.00 Å"}], "other_minima": [{"uncorrected_energy_over_this_in_hse06_ev": 0.24, "unpaired_electrons": 2}, {"uncorrected_energy_over_this_in_hse06_ev": 0.4, "unpaired_electrons": 0}], "unpaired_electrons_tried_in_either_method": [0, 2], "starts": {"HSE06": 3, "r²SCAN": 26}, "largest_force_ev_per_angstrom": 0.016, "relaxed_positions_of_atoms_that_moved_over_0.15_angstrom": {"O2": [5.4, 4.73, 2.3], "O6": [1.95, 3.53, 6.43], "O7": [2.56, 10.4, 4.43], "O12": [2.59, 11.18, 7.74], "O16": [8.02, 5.11, 6.59], "O17": [10.35, 3.65, 11.04], "O18": [1.51, 1.3, -0.01], "O19": [10.07, 5.59, 7.65], "O20": [3.57, 6.66, 1.43], "O21": [10.69, 7.5, 6.43], "O22": [0.77, 1.98, 8.22], "O24": [3.56, 7.15, 4.74], "O27": [0.7, 2.72, 3.44], "O29": [0.11, 6.95, 0.44], "O33": [9.53, 1.5, 1.9], "O34": [2.51, 6.15, 6.69], "O35": [9.43, 0.74, 10.21], "O38": [1.5, 5.38, 9.38], "O40": [2.98, 4.96, 3.74], "O42": [1.46, 1.35, 5.36], "O43": [0.42, 9.35, 4.9], "O49": [0.36, 5.03, 5.06], "O62": [3.2, 2.91, 9.0], "O66": [8.36, 7.78, 5.76], "O69": [10.39, 9.02, 2.31], "Ti74": [0.55, 5.31, 10.9], "Ti78": [4.8, 5.8, 3.89], "Ti80": [9.42, 6.24, 5.85], "Ti81": [3.94, 7.47, 6.6], "Ti83": [2.0, 1.15, 3.61], "Ti84": [1.2, 6.4, 7.91], "Ti87": [0.56, 3.14, 5.29], "Ti91": [1.61, 10.42, 6.17], "Ti96": [2.46, 2.18, 7.47], "Ti97": [4.0, 4.98, 0.99], "Ti104": [2.02, 6.03, 4.66], "Ti105": [8.58, 4.88, 8.47], "H108": [9.48, 5.58, 9.97]}}]}